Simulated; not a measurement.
{"property": "core-level binding energies and their shifts (XPS)", "surface": "bare Re(0001)", "species": "What this step leaves on the surface.", "step": "Dissociative adsorption, on bare Re(0001): SiMe₃(NMe₂) dissociates at its bond to NMe₂", "equation": "SiMe₃(NMe₂) → SiMe₃* + NMe₂*", "notation": "A star marks what is bound to the surface. Me is methyl and NMe₂ is dimethylamido.", "molecules": ["SiMe₃(NMe₂), (dimethylamino)trimethylsilane (DMATMS)"], "structure_from": "r²SCAN+rVV10 in our DFT code relaxed it, after a search with a learned potential. In that functional the step's energy is -2.11 eV, where a negative one is downhill. That doesn't show that the step occurs, and the product may have lower forms.", "series": ["Core levels after a step on several surfaces: SiMe₃(NMe₂) dissociates at its bond to NMe₂, changing the surface"], "slab": "The slab was cut from the bulk crystal, with 4 atomic layers. The lowest 2 are held at the bulk's places. Here its cell has 64 Re, Si, 5 C, 15 H and N in all, on 1.05 nm², which makes 0.95 of the added species per nm².", "definition": "A binding energy is the energy that takes one electron out of that atom's core shell, with the other electrons relaxed and the nuclei held, as in the main line of an X-ray photoelectron spectrum (XPS). It counts from the Fermi level. For a shift from a gas, the clean face's work function is added. A shift is this line less the other, so that a positive one is a higher binding energy. Its initial-state part is the change in the depth of the shell's Kohn–Sham level without a hole, and its final-state part is the rest, which is negative where the hole is better screened. Satellites, multiplets and vibrations are left out.", "method": "Plane-wave PAW DFT in VASP 6.6.1, in r²SCAN, RPBE and PBEsol, all on that one structure, with a cutoff of 450 eV, real-space projectors, Gaussian smearing of 0.15 eV, a Γ-centred 3×3 mesh, and the Coulomb kernel cut off across the vacuum. The PAW files are Re, Si_GW, C, H and N_GW. Each energy is the difference of two self-consistent total energies, with and without the hole (ΔSCF). The hole is spherical and has no spin, and the rest of the core is frozen. The runs have no spin. The electron goes to the Fermi level. Our own classical correction, for a charge and its mirror image with the calculated dipole, takes out the repulsion of the hole's periodic images. Charges are Bader's, from critic2, and count the hole's own. They're only a rough guide to a shift, since a hole makes its atom's basin swell, and the border between two atoms of one element moves easily. So a species' gain of Bader electrons overstates what the hole draws from the slab, most of all where its atom is bonded to the surface. A bond here is a distance within about 0.4 Å of the sum of two covalent radii. For H that is 0.3 Å, so a line's fragment may be named without an H that bridges to the surface.", "scale": "The calculation gives only differences, so each functional is made to match one measured line of each element, which no shift depends on: Si 2p3/2 at 107.1 eV in SiH4 gas (our estimate from the 107.3 eV that Ozaki et al., 2016 give for Si 2p, which we take for the doublet's centre); N 1s at 405.52 eV in NH3 gas (as given by Jana and Herbert, 2023); C 1s at 290.84 eV in CH4 gas (as given by Wang and Chong, 2025); Re 4f7/2 at 40.46 eV from the Fermi level in rhenium (as given by NIST Technical Note 1289).", "known_errors": "Our lab check was on faces of metals, clean and with atoms or small molecules. r²SCAN missed 19 measured shifts of the substrate's own top atoms by 0.07 eV on average, or 20% of their mean size (RPBE by 0.06 eV and PBEsol by 0.06 eV), and by 0.1 at most, and had the right sign in 15 of the 15 of 0.2 eV or more. It missed 34 binding energies by 0.20 eV on average, or 0.05% (RPBE by 0.26 eV and PBEsol by 0.27 eV), and by 0.7 at most. In a change of those from one species or surface to another it missed by 0.29 eV, or 23% of the changes' mean size. That met our own marks. It had no case like this one, with such a species on this sort of substrate, so these values' errors may be larger. On the molecules by which we chose the PAW files, r²SCAN's shifts differed on average from those of all-electron PySCF, whose whole core relaxes, by 0.18 eV for Si (7%; 6 molecules; 0.11 eV in the final-state part alone), 0.04 eV for N (1%; 8 molecules; 0.02 eV in the final-state part alone) and 0.05 eV for C (1%; 10 molecules; 0.03 eV in the final-state part alone). No all-electron calculation has tested the frozen core of Re. In tests on Al, Cu or Ru, a line moved by 0.02 eV on average and 0.07 at most with the holes twice as far apart, at the same coverage (6 holes, in PBEsol); by 0.01 eV on average and 0.02 at most with a finer k-mesh (6 holes, in PBEsol); by 0.04 eV on average and 0.14 at most with a cutoff of 600 eV and exact projectors (6 holes, in r²SCAN). At the top of a tall species the holes' distance moved one by 0.11 eV. No thicker slab of a metal was tested. No shift of a surface species from a free molecule was checked against measurements, and such a one also has the error of the face's vacuum level. The lines are for this coverage, and include the field of the species in the other cells. In three PBEsol tests outside metals, a quarter of the coverage moved a line by 0.14 to 0.37 eV, or 14 to 27% of the species' change to the vacuum level. A line also depends on its structure: bonds 0.02 Å shorter moved one molecule's Hf 4f by 0.22 eV.", "substrate": {"about": "Its own lines are of a hole in a supercell of 96 atoms of the bulk crystal, at the slab's calculated lattice. The scales' crystals have lattices of their own, so even a pure metal's line can differ a little from the one that sets its scale.", "binding_energy_eV": {"Re 4f7/2": {"r²SCAN": 40.44, "RPBE": 40.44, "PBEsol": 40.44}}, "clean_face's_work_function_eV": {"r²SCAN": 5.02, "RPBE": 4.82, "PBEsol": 5.09}, "work_function_with_the_species_in_r²SCAN_eV": 3.75}, "lines": [{"line": "Si 2p3/2", "atom": "Si1", "which_is": "Si in C3H9Si, bonded to 3 C, and to 3 Re of the surface", "atoms_like_it_with_itself": 1, "bond_lengths_ang": {"C": [1.91, 1.91, 1.92], "surface Re": [2.6, 2.65, 2.65]}, "height_over_the_clean_face's_outermost_heavy_atom_ang": 2.1, "binding_energy_eV": {"r²SCAN": 99.82, "RPBE": 99.84, "PBEsol": 99.88}, "shifts": [{"from": "free SiMe3(NMe2)'s Si bonded to N and 3 C", "eV": {"r²SCAN": -1.01, "RPBE": -1.13, "PBEsol": -0.89}, "initial-state_part_in_r²SCAN_eV": 1.73, "final-state_part_in_r²SCAN_eV": -2.74}], "in_r²SCAN": {"bader_charge_without_and_with_the_hole_e": [1.92, 0.99], "species'_gain_of_bader_electrons_with_the_hole": 0.97, "correction_for_the_hole's_images_already_included_eV": -0.01}}, {"line": "N 1s", "atom": "N2", "which_is": "N in C2H6N, bonded to 2 C, and to 2 Re of the surface", "atoms_like_it_with_itself": 1, "bond_lengths_ang": {"C": [1.47, 1.47], "surface Re": [2.19, 2.19]}, "height_over_the_clean_face's_outermost_heavy_atom_ang": 1.8, "binding_energy_eV": {"r²SCAN": 398.49, "RPBE": 398.57, "PBEsol": 398.72}, "shifts": [{"from": "free SiMe3(NMe2)'s N bonded to 2 C and Si", "eV": {"r²SCAN": -0.23, "RPBE": -0.3, "PBEsol": -0.08}, "initial-state_part_in_r²SCAN_eV": 2.81, "final-state_part_in_r²SCAN_eV": -3.04}], "in_r²SCAN": {"bader_charge_without_and_with_the_hole_e": [-1.13, -1.15], "species'_gain_of_bader_electrons_with_the_hole": 0.62, "correction_for_the_hole's_images_already_included_eV": -0.01}}, {"line": "C 1s", "atom": "C3", "which_is": "C in C3H9Si, bonded to 3 H and Si, and to Re of the surface", "atoms_like_it_with_itself": 1, "bond_lengths_ang": {"H": [1.09, 1.09, 1.12], "Si": [1.92], "surface Re": [2.63]}, "height_over_the_clean_face's_outermost_heavy_atom_ang": 2.7, "binding_energy_eV": {"r²SCAN": 283.7, "RPBE": 283.74, "PBEsol": 283.75}, "shifts": [{"from": "free SiMe3(NMe2)'s C bonded to 3 H and Si", "eV": {"r²SCAN": -0.96, "RPBE": -1.1, "PBEsol": -0.9}, "initial-state_part_in_r²SCAN_eV": 1.84, "final-state_part_in_r²SCAN_eV": -2.8}], "in_r²SCAN": {"bader_charge_without_and_with_the_hole_e": [-0.77, -1.38], "species'_gain_of_bader_electrons_with_the_hole": 0.59, "correction_for_the_hole's_images_already_included_eV": -0.02}}, {"line": "C 1s", "atom": "C4", "which_is": "C in C2H6N, bonded to 3 H and N", "atoms_like_it_with_itself": 2, "bond_lengths_ang": {"H": [1.1, 1.1, 1.1], "N": [1.47]}, "height_over_the_clean_face's_outermost_heavy_atom_ang": 2.7, "binding_energy_eV": {"r²SCAN": 285.26, "RPBE": 285.25, "PBEsol": 285.21}, "shifts": [{"from": "free SiMe3(NMe2)'s C bonded to 3 H and N", "eV": {"r²SCAN": -0.88, "RPBE": -1.02, "PBEsol": -0.84}, "initial-state_part_in_r²SCAN_eV": 1.77, "final-state_part_in_r²SCAN_eV": -2.65}], "in_r²SCAN": {"bader_charge_without_and_with_the_hole_e": [0.36, -0.75], "species'_gain_of_bader_electrons_with_the_hole": 0.55, "correction_for_the_hole's_images_already_included_eV": -0.02}}, {"line": "C 1s", "atom": "C5", "which_is": "C in C3H9Si, bonded to 3 H and Si", "atoms_like_it_with_itself": 2, "bond_lengths_ang": {"H": [1.09, 1.09, 1.1], "Si": [1.91]}, "height_over_the_clean_face's_outermost_heavy_atom_ang": 3.2, "binding_energy_eV": {"r²SCAN": 283.72, "RPBE": 283.76, "PBEsol": 283.75}, "shifts": [{"from": "free SiMe3(NMe2)'s C bonded to 3 H and Si", "eV": {"r²SCAN": -0.94, "RPBE": -1.08, "PBEsol": -0.9}, "initial-state_part_in_r²SCAN_eV": 1.49, "final-state_part_in_r²SCAN_eV": -2.43}], "in_r²SCAN": {"bader_charge_without_and_with_the_hole_e": [-0.69, -1.38], "species'_gain_of_bader_electrons_with_the_hole": 0.58, "range_of_the_like_atoms'_initial-state_shifts_from_this_one_eV": [0.0, 0.33], "correction_for_the_hole's_images_already_included_eV": -0.05}}, {"line": "Re 4f7/2", "atom": "Re6", "which_is": "surface Re bonded to 9 Re, and to C and Si of the species", "atoms_like_it_with_itself": 1, "bond_lengths_ang": {"Re": "2.67 to 2.84", "species C": [2.63], "species Si": [2.65]}, "height_over_the_clean_face's_outermost_heavy_atom_ang": 0.1, "binding_energy_eV": {"r²SCAN": 40.39, "RPBE": 40.4, "PBEsol": 40.42}, "shifts": [{"from": "the substrate's own line", "eV": {"r²SCAN": -0.05, "RPBE": -0.04, "PBEsol": -0.02}, "initial-state_part_in_r²SCAN_eV": -0.01, "final-state_part_in_r²SCAN_eV": -0.04}], "in_r²SCAN": {"bader_charge_without_and_with_the_hole_e": [-0.01, -0.48], "correction_for_the_hole's_images_already_included_eV": 0.0}}, {"line": "Re 4f7/2", "atom": "Re7", "which_is": "surface Re bonded to 9 Re, and to N of the species", "atoms_like_it_with_itself": 2, "bond_lengths_ang": {"Re": "2.63 to 2.80", "species N": [2.19]}, "height_over_the_clean_face's_outermost_heavy_atom_ang": 0.1, "binding_energy_eV": {"r²SCAN": 40.4, "RPBE": 40.4, "PBEsol": 40.42}, "shifts": [{"from": "the substrate's own line", "eV": {"r²SCAN": -0.04, "RPBE": -0.03, "PBEsol": -0.02}, "initial-state_part_in_r²SCAN_eV": 0.02, "final-state_part_in_r²SCAN_eV": -0.06}], "in_r²SCAN": {"bader_charge_without_and_with_the_hole_e": [0.16, -0.33], "correction_for_the_hole's_images_already_included_eV": 0.0}}, {"line": "Re 4f7/2", "atom": "Re8", "which_is": "surface Re bonded to 9 Re, and to Si of the species", "atoms_like_it_with_itself": 2, "bond_lengths_ang": {"Re": "2.61 to 2.89", "species Si": [2.6]}, "height_over_the_clean_face's_outermost_heavy_atom_ang": 0.0, "binding_energy_eV": {"r²SCAN": 40.31, "RPBE": 40.31, "PBEsol": 40.33}, "shifts": [{"from": "the substrate's own line", "eV": {"r²SCAN": -0.13, "RPBE": -0.12, "PBEsol": -0.11}, "initial-state_part_in_r²SCAN_eV": -0.1, "final-state_part_in_r²SCAN_eV": -0.03}], "in_r²SCAN": {"bader_charge_without_and_with_the_hole_e": [-0.1, -0.59], "range_of_the_like_atoms'_initial-state_shifts_from_this_one_eV": [0.0, 0.13], "correction_for_the_hole's_images_already_included_eV": 0.0}}], "agreement_of_the_functionals": {"shifts_whose_sign_they_agree_on": 5, "shifts_whose_sign_they_disagree_on": 0, "other_shifts_within_0.1_eV_of_zero_in_one_or_more": 3, "their_mean_span": "0.14 eV, or 26% of the shifts' mean size"}, "clean_face's_top_atoms'_binding_energies_in_r²SCAN_eV": ["Re bonded to 9 Re, 0.0 Å deep: 40.20", "Re bonded to 12 Re, 2.1 Å deep: 40.33"], "structure": {"about": "In Å, with z along the outward normal. The atoms with lines are numbered, and the rest of the species and the slab's nearest atoms follow.", "cell_ang": [[11.006, 0.0, 0.0], [-5.503, 9.532, 0.0], [0.0, 0.0, 21.0]], "atoms": ["Si1 0.00 0.00 0.00", "N2 -5.43 0.69 -0.30", "C3 0.05 -1.81 0.61", "C4 -5.46 -0.47 0.61", "C5 -1.34 0.77 1.12", "Re6 0.08 -1.71 -2.02", "Re7 -6.76 0.69 -2.04", "Re8 -1.37 0.74 -2.09", "H 0.15 -2.68 -0.09", "H 0.91 -1.93 1.28", "H -0.88 -2.02 1.15", "C 1.59 0.83 0.66", "H 2.44 1.08 -0.03", "H 2.04 0.14 1.38", "H 1.33 1.77 1.14", "H -1.44 1.84 0.98", "H -1.02 0.56 2.15", "H -2.32 0.31 0.96", "C -5.43 1.87 0.58", "H -6.34 1.89 1.20", "H -5.42 2.83 0.02", "H -4.55 1.88 1.22", "H -5.44 -1.44 0.07", "H -6.37 -0.47 1.21", "H -4.58 -0.47 1.27", "Re -4.05 0.67 -1.99", "Re -5.42 3.14 -2.14", "Re 1.52 0.74 -2.03", "Re -5.42 -1.72 -2.14", "Re -2.67 1.50 -4.22", "Re -5.42 1.49 -4.16", "Re -1.28 -0.88 -4.17", "Re 0.09 1.49 -4.17", "Re 0.08 -3.25 -4.20", "Re 1.44 -0.87 -4.16", "Re -6.80 -0.87 -4.20", "Re -2.67 3.09 -2.12", "Re -8.18 1.50 -4.21", "Re -1.31 -4.06 -2.14", "Re 1.47 -4.06 -2.14", "Re -2.68 -1.69 -2.14", "Re -8.15 -1.69 -2.14", "Re 0.08 3.10 -2.12", "Re -8.16 3.10 -2.13"]}, "run_times": ["the ground state of a slab in VASP, in PBEsol and then RPBE and then r²SCAN (86 atoms): 2,625 s on 16 vCPUs (Intel Xeon).", "a core hole of a slab in VASP, in PBEsol and then RPBE and then r²SCAN, 8 runs (86 atoms): 2,355 to 3,730 s each on 16 vCPUs (AMD EPYC, Intel Xeon)."]}